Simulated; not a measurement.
{"formula": "BiGaCrO5", "space_group": "C2/c", "property": "lattice thermal conductivity", "of": {"temperature_K": 300}, "method": {"name": "harmonic phonons by finite displacements in r²SCAN+U", "program": "Our DFT code for the forces and phonopy 4.13 for the interpolation, with our own scripts for the force constants and sums", "known_error": "In our tests of r²SCAN, 11 of 136 crystals with a measured structure had an imaginary mode, and in 7 crystals whose lowest mode was at 20i to 73i cm⁻¹, VASP's lay within 9 cm⁻¹ of it."}, "notes": ["The electrons are smeared by 0.15 eV, which weakens any anomaly that comes from the Fermi surface.", "r²SCAN can invent an imaginary mode in a magnetic metal: in our test it gave a stable ferromagnet (hcp Co) a large one, in two programs.", "The k-points can move a metal's low modes far: in our tests a denser mesh raised one by half in one metal, and made a large imaginary one real in another.", "Wavevectors q are in the reciprocal axes of the conventional cell. After ≡ comes the shortest equivalent one.", "The vibrations are calculated without spin–orbit coupling, which can shift them with such heavy atoms.", "The remaining notes are on the crystal's structure and ground state.", "r²SCAN+U can choose the wrong magnetic order, or give one to a crystal that really has none."], "caution": "Some of these results are doubtful; see the notes after them.", "values": {"conductivity_W_per_m_K": null}, "structure": {"cell": {"a": 6.667, "b": 8.931, "c": 7.068, "beta": 113.49}, "sites": [["Bi", "4e", 0, 0.3291, 0.25], ["Ga", "4e", 0, 0.6826, 0.25], ["Cr", "4a", 0, 0, 0], ["O", "4e", 0, 0.0615, 0.25], ["O", "8f", 0.1028, 0.2049, 0.5923], ["O", "8f", 0.193, 0.4512, 0.9254]], "relaxed_in": "r²SCAN+U (U = 1 eV on Cr)", "starting_structure": "a calculated one from the Alexandria database"}, "ground_state": {"method": "r²SCAN+U", "program": "our DFT code", "energy_above_hull_meV_per_atom": 92, "magnetic_order": "ferromagnetic"}, "notes_on_the_results": {"notes": ["No conductivity was calculated, since the Boltzmann equation needs every phonon to be real.", "The imaginary modes weren't calculated again with more k-points, although too few can make one where the bands are steep.", "There are imaginary modes at 5 of the 6 wavevectors that were calculated. The lowest calculated mode is 214i cm⁻¹ at the zone-boundary point q = (1, 0, 0) ≡ (0, 1, 0). It has 97% of its kinetic energy on O, and moves the atoms mostly along c. O moves furthest. So the crystal, as calculated, would distort at 0 K, unless zero-point motion prevents it. Heat can make such a structure stable, which harmonic phonons can't show.", "The remaining notes are on the crystal's structure and ground state.", "The crystal comes out as a metal with its U, which suits insulators: a U favours moments, and an order of charges or orbitals that would open a gap can be missed."]}, "run_times": {"this_property": ["Our DFT code, r²SCAN+U single point, 122 runs (spin-polarised): from 29 s (16 atoms, 240 k-points) to 6.3 min (32 atoms, 120 k-points) on 16 vCPUs, summing to 4.5 h.", "phonopy, phonon spectrum and thermal properties from given force constants (16 atoms): 2 s on 4 vCPUs (AMD EPYC).", "phonopy, phonon density of states from given force constants (16 atoms): 1 s on 4 vCPUs (AMD EPYC).", "Together these used 73 vCPU-hours."]}}